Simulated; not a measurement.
{"material": "amorphous SiO₂/largely crystalline HfO₂ with an oxide layer of 75% Ta and 25% Mg", "family": "dipole layers between amorphous silica and largely crystalline hafnia", "design": {"dopant": "Mg", "codopant": "Ta", "share": 75}, "added_cations_1e14_per_cm2": {"Mg": 1.81, "Ta": 5.44}, "method": "Learned potentials made this structure. NEP89 quenched the two films, and PET-MAD relaxed them, and then, with every mass set to 25 u, melted the middle of the stack at 5000 K, held it at 3200 K for 4.5 ps, cooled it to 1400 K in 9 ps and then to 100 K, and relaxed it. r²SCAN at 500 eV (PAW, Γ point, dipole correction) then relaxed it for up to 12 steps, towards 0.12 eV/Å. Atoms tagged 0 stayed where the potentials put them, and those tagged 2 moved as one body. The undoped stacks' and crystalline oxides' values were calculated beforehand in the DFT code, with the same PAW files. A threshold shift is the vacuum step of a blank, which is the same stack with a layer of HfO₂, less this stack's.", "check_against_measurements": "This method missed its check: for six elements, differences between mean shifts were 0.32 V off, where 0.25 was allowed and predicting no change gives 0.44. That supports a large change's direction, and not its size. The other quantities are unchecked.", "limits": "There is no silicon channel, gate metal or fixed charge, and the layer was put at the interface by hand. The potentials have no explicit long-range electrostatics. PET-MAD's energies favour large dipoles more than r²SCAN's do, so it probably exaggerates differences between layers. The slab's free faces can set its gap. The melt's height is fixed by an assumed volume for each oxide, which the added thickness mostly repeats.", "note": "This is one small glass. Its step scatters from glass to glass by 0.6 to 1.2 V, depending on the layer, so only the mean of many is a prediction. A state's shares are as the DFT code divides it among the atoms, and another division would give other shares.", "zero_of_the_shifts": "The blank only adds HfO₂ to HfO₂, which should shift nothing, yet its vacuum step lies 0.26 ± 0.05 V from that of the stack with no layer, for an unknown cause. So the zero of these shifts is unsure by about that much, and those from the blank were mostly more negative than the measured ones. This layer's mean shift is negative from the blank and positive from the stack with no layer, so the calculation doesn't show which way it moves a threshold.", "threshold_shift_of_all_cells_V": {"mean": -0.148, "standard_error": 0.067, "cells": 127, "mean_from_the_stack_with_no_layer": 0.116}, "r2SCAN": {"vacuum_step_hafnia_less_silica_eV": -1.347, "slab_gap_eV": 3.852, "highest_filled_state_shares": {"Si": 0.02, "O": 0.95, "Hf": 0.02, "Ta": 0.01, "Mg": 0.01}, "lowest_empty_state_shares": {"Si": 0.0, "O": 0.38, "Hf": 0.12, "Ta": 0.49, "Mg": 0.01}, "threshold_shift_V": 0.386, "largest_force_left_eV_per_angstrom": 0.113, "dopants": {"Mg": {"effective_coordination_number": 5.04, "oxygen_bond_angstrom": 2.103, "share_of_its_oxygens_on_Si": 0.44, "share_of_its_oxygens_on_Hf": 0.56}, "Ta": {"effective_coordination_number": 4.97, "oxygen_bond_angstrom": 1.935, "share_of_its_oxygens_on_Si": 0.18, "share_of_its_oxygens_on_Hf": 0.68}}, "Si_O_Si_bridges": 42, "oxygens_on_one_Si": 12, "O_O_bonds": 0}, "structure_from_the_learned_potentials": {"cell_angstrom": [10.5, 10.5, 29.0], "elements": "Si O Si O O Si Si O Si O O O O Si O Si O O O O Si O Si O O Si Si Si O O O O Si O O Si O O O Si O O O Si O Si O O O O O O O Si Si O O O O O O O Si Si Si O Si O O Si O O Hf Hf Hf Hf Hf O O O Hf Hf O Hf Hf O O O O O O Hf O O O O O O Hf Hf O Hf O O O O O O Hf O O O Hf O Hf O Hf Hf O O O O O Hf O Hf O O O O O Hf Hf O Hf Hf O O O O O O O O O Ta Ta Mg O O O Ta O O O Ta O O O O Mg O O O Ta O Ta O O", "tags": "1111001010010000000001011110000101010010101000101011001100011111111100112221222221112211211212121111121211121212221211212212121212211221211121221111111111111111111111111", "positions_angstrom": [[7.446, 4.888, 8.873], [4.689, 4.212, 11.477], [0.374, 2.246, 11.762], [6.938, 8.134, 13.348], [0.617, 8.298, 5.574], [5.634, 7.336, 8.255], [5.486, 3.076, 10.64], [6.863, 6.361, 8.705], [3.796, 6.346, 15.772], [8.092, 10.269, 7.651], [0.619, 5.64, 5.71], [4.812, 8.13, 9.484], [3.835, 1.949, 5.084], [0.667, 4.243, 6.54], [4.625, 6.351, 7.429], [8.202, 0.136, 6.056], [4.425, 3.103, 7.326], [7.179, 9.641, 5.244], [0.771, 4.534, 8.139], [8.822, 2.155, 8.285], [4.677, 1.736, 8.164], [8.881, 5.333, 9.473], [8.435, 2.931, 6.918], [2.175, 8.579, 9.535], [6.309, 4.144, 16.64], [3.404, 5.184, 11.207], [1.034, 10.389, 15.136], [1.352, 7.004, 6.17], [7.817, 1.752, 5.933], [5.42, 7.312, 5.083], [9.778, 3.491, 6.218], [8.841, 7.224, 11.437], [3.579, 0.453, 5.727], [9.214, 2.217, 11.816], [2.006, 3.444, 6.107], [3.461, 8.217, 10.464], [9.753, 10.49, 5.576], [1.272, 7.04, 7.804], [3.608, 6.789, 11.217], [5.799, 8.831, 5.649], [1.312, 9.529, 18.282], [2.869, 7.014, 5.622], [0.727, 3.173, 10.474], [7.788, 0.97, 8.699], [6.238, 1.427, 8.488], [0.658, 9.84, 6.072], [6.449, 2.117, 11.585], [2.009, 0.063, 5.517], [0.508, 8.778, 12.537], [0.725, 9.852, 7.681], [8.023, 0.476, 10.214], [5.316, 6.585, 15.177], [3.978, 0.544, 7.305], [3.627, 3.347, 5.93], [1.678, 9.935, 12.323], [0.922, 2.869, 13.162], [5.976, 8.555, 7.242], [4.214, 4.76, 5.331], [7.401, 4.099, 7.441], [9.997, 8.004, 9.318], [3.739, 4.895, 16.597], [4.385, 2.218, 9.741], [9.641, 6.624, 10.179], [1.151, 4.544, 9.708], [7.876, 1.325, 11.592], [6.597, 3.934, 9.83], [0.891, 8.429, 8.593], [7.988, 5.53, 14.504], [4.566, 9.791, 5.166], [4.319, 6.324, 5.826], [0.982, 0.724, 11.547], [2.761, 4.736, 9.786], [6.867, 4.388, 22.386], [9.454, 2.635, 23.484], [4.204, 9.637, 23.477], [8.849, 8.709, 12.736], [9.456, 9.635, 23.482], [8.308, 0.888, 23.91], [5.458, 6.136, 21.901], [2.736, 6.137, 22.097], [1.62, 4.388, 22.388], [5.297, 6.241, 19.845], [3.948, 2.148, 17.174], [10.435, 2.666, 19.697], [9.454, 6.134, 23.483], [5.498, 4.391, 23.86], [9.205, 7.553, 19.625], [9.34, 0.857, 19.935], [0.248, 7.89, 23.85], [3.776, 9.754, 18.254], [4.143, 8.037, 20.059], [1.621, 7.888, 22.38], [6.792, 6.251, 18.413], [8.306, 4.388, 23.912], [9.272, 4.497, 19.7], [0.247, 4.383, 23.858], [7.924, 0.231, 12.825], [6.622, 7.92, 20.255], [2.706, 7.951, 18.534], [8.032, 1.268, 14.756], [1.412, 2.701, 18.332], [6.87, 7.883, 22.382], [1.215, 6.124, 18.148], [2.733, 2.64, 22.1], [6.451, 4.348, 20.181], [1.336, 4.401, 20.243], [3.449, 7.557, 16.741], [0.209, 2.63, 21.902], [2.463, 4.483, 18.191], [7.988, 6.134, 22.09], [3.571, 6.043, 18.966], [5.455, 2.646, 21.901], [6.871, 0.888, 22.382], [2.733, 9.638, 22.089], [0.041, 9.636, 19.764], [5.497, 0.889, 23.849], [7.913, 0.831, 18.471], [2.455, 0.834, 18.119], [8.307, 7.881, 23.91], [0.18, 5.573, 14.035], [7.983, 2.64, 22.095], [3.057, 7.892, 23.907], [1.333, 0.826, 20.133], [4.204, 2.639, 23.487], [1.287, 7.862, 20.259], [1.618, 0.888, 22.383], [9.1, 9.498, 18.203], [3.057, 0.886, 23.908], [3.95, 3.714, 19.428], [0.206, 9.639, 21.896], [5.498, 7.888, 23.853], [5.109, 9.781, 19.79], [7.66, 4.216, 18.219], [3.057, 4.391, 23.917], [4.206, 6.138, 23.486], [0.087, 6.039, 19.8], [5.456, 9.634, 21.894], [1.664, 0.794, 16.301], [0.823, 8.851, 15.625], [8.969, 2.57, 18.14], [0.213, 6.133, 21.903], [7.932, 0.396, 16.45], [0.247, 0.883, 23.856], [7.98, 9.635, 22.1], [9.15, 7.956, 14.483], [9.627, 4.622, 15.337], [1.918, 4.269, 14.103], [0.882, 7.428, 14.276], [4.071, 1.094, 19.876], [2.024, 10.444, 13.824], [6.613, 0.853, 20.297], [7.141, 7.1, 14.867], [6.57, 9.589, 18.398], [3.584, 3.459, 14.515], [2.612, 6.189, 14.655], [5.278, 2.554, 19.878], [9.022, 5.178, 17.01], [9.948, 0.275, 14.749], [0.549, 5.868, 10.46], [6.098, 1.958, 14.962], [9.359, 9.221, 16.132], [6.461, 2.399, 18.395], [0.942, 4.017, 15.815], [8.896, 2.993, 14.879], [4.924, 3.09, 15.914], [2.357, 4.892, 12.368], [7.693, 8.012, 18.536], [7.726, 7.896, 16.568], [3.083, 9.335, 11.646]]}, "structure_after_r2SCAN": {"cell_angstrom": [10.5, 10.5, 29.0], "elements": "Si O Si O O Si Si O Si O O O O Si O Si O O O O Si O Si O O Si Si Si O O O O Si O O Si O O O Si O O O Si O Si O O O O O O O Si Si O O O O O O O Si Si Si O Si O O Si O O Hf Hf Hf Hf Hf O O O Hf Hf O Hf Hf O O O O O O Hf O O O O O O Hf Hf O Hf O O O O O O Hf O O O Hf O Hf O Hf Hf O O O O O Hf O Hf O O O O O Hf Hf O Hf Hf O O O O O O O O O Ta Ta Mg O O O Ta O O O Ta O O O O Mg O O O Ta O Ta O O", "tags": "1111001010010000000001011110000101010010101000101011001100011111111100112221222221112211211212121111121211121212221211212212121212211221211121221111111111111111111111111", "positions_angstrom": [[7.457, 4.889, 8.868], [4.754, 4.198, 11.46], [0.407, 2.129, 11.734], [7.029, 7.955, 13.367], [0.617, 8.298, 5.574], [5.634, 7.336, 8.255], [5.535, 3.041, 10.634], [6.863, 6.361, 8.705], [3.92, 6.058, 15.731], [8.092, 10.269, 7.651], [0.619, 5.64, 5.71], [4.83, 8.102, 9.496], [3.835, 1.949, 5.084], [0.667, 4.243, 6.54], [4.625, 6.351, 7.429], [8.202, 0.136, 6.056], [4.425, 3.103, 7.326], [7.179, 9.641, 5.244], [0.771, 4.534, 8.139], [8.822, 2.155, 8.285], [4.677, 1.736, 8.164], [8.904, 5.328, 9.434], [8.435, 2.931, 6.918], [2.205, 8.573, 9.515], [6.369, 3.838, 16.579], [3.424, 5.096, 11.184], [1.059, 10.138, 15.078], [1.352, 7.004, 6.17], [7.817, 1.752, 5.933], [5.42, 7.312, 5.083], [9.778, 3.491, 6.218], [8.899, 7.145, 11.448], [3.579, 0.453, 5.727], [9.253, 2.098, 11.83], [2.006, 3.444, 6.107], [3.47, 8.154, 10.448], [9.753, 10.49, 5.576], [1.272, 7.04, 7.804], [3.579, 6.708, 11.17], [5.799, 8.831, 5.649], [1.32, 9.211, 18.225], [2.869, 7.014, 5.622], [0.733, 3.085, 10.455], [7.788, 0.97, 8.699], [6.238, 1.427, 8.488], [0.658, 9.84, 6.072], [6.497, 2.072, 11.571], [2.009, 0.063, 5.517], [0.573, 8.646, 12.493], [0.725, 9.852, 7.681], [8.038, 0.432, 10.189], [5.43, 6.282, 15.12], [3.978, 0.544, 7.305], [3.627, 3.347, 5.93], [1.714, 9.826, 12.297], [0.977, 2.705, 13.145], [5.976, 8.555, 7.242], [4.214, 4.76, 5.331], [7.401, 4.099, 7.441], [10.032, 7.978, 9.344], [3.831, 4.6, 16.538], [4.403, 2.198, 9.749], [9.689, 6.578, 10.171], [1.165, 4.468, 9.703], [7.898, 1.236, 11.587], [6.642, 3.906, 9.824], [0.904, 8.429, 8.595], [8.114, 5.238, 14.451], [4.566, 9.791, 5.166], [4.319, 6.324, 5.826], [1.02, 0.613, 11.51], [2.778, 4.63, 9.771], [6.838, 4.065, 22.32], [9.426, 2.312, 23.418], [4.175, 9.314, 23.411], [8.914, 8.587, 12.775], [9.428, 9.312, 23.416], [8.279, 0.566, 23.844], [5.429, 5.813, 21.835], [2.707, 5.814, 22.031], [1.592, 4.065, 22.322], [5.29, 5.926, 19.773], [3.976, 1.782, 17.027], [10.444, 2.357, 19.638], [9.425, 5.811, 23.418], [5.469, 4.068, 23.794], [9.208, 7.238, 19.579], [9.348, 0.538, 19.881], [0.219, 7.567, 23.784], [3.78, 9.446, 18.188], [4.149, 7.713, 19.974], [1.592, 7.565, 22.314], [6.799, 5.936, 18.356], [8.277, 4.065, 23.846], [9.271, 4.188, 19.66], [0.218, 4.06, 23.792], [7.94, 0.101, 12.781], [6.615, 7.61, 20.188], [2.711, 7.629, 18.467], [8.097, 1.023, 14.739], [1.431, 2.394, 18.288], [6.841, 7.56, 22.316], [1.214, 5.846, 18.067], [2.704, 2.317, 22.034], [6.426, 4.032, 20.112], [1.333, 4.095, 20.168], [3.574, 7.24, 16.73], [0.18, 2.307, 21.836], [2.44, 4.186, 18.046], [7.959, 5.811, 22.024], [3.546, 5.695, 18.936], [5.426, 2.323, 21.835], [6.842, 0.565, 22.316], [2.704, 9.316, 22.023], [0.046, 9.311, 19.703], [5.468, 0.566, 23.783], [7.928, 0.522, 18.425], [2.457, 0.522, 18.073], [8.278, 7.558, 23.844], [0.278, 5.328, 14.05], [7.954, 2.317, 22.03], [3.028, 7.569, 23.841], [1.333, 0.509, 20.072], [4.175, 2.316, 23.421], [1.288, 7.539, 20.199], [1.589, 0.565, 22.317], [9.111, 9.186, 18.158], [3.028, 0.563, 23.842], [3.941, 3.344, 19.255], [0.177, 9.316, 21.83], [5.469, 7.565, 23.787], [5.113, 9.462, 19.711], [7.668, 3.903, 18.173], [3.028, 4.068, 23.851], [4.177, 5.815, 23.42], [0.094, 5.722, 19.735], [5.428, 9.311, 21.828], [1.577, 0.55, 16.289], [0.923, 8.594, 15.556], [8.98, 2.264, 18.099], [0.184, 5.81, 21.837], [8.004, 0.101, 16.401], [0.218, 0.56, 23.79], [7.951, 9.312, 22.034], [9.25, 7.676, 14.45], [9.721, 4.366, 15.354], [2.012, 4.069, 14.075], [0.957, 7.187, 14.203], [4.068, 0.767, 19.812], [2.069, 10.319, 13.802], [6.603, 0.53, 20.229], [7.252, 6.813, 14.811], [6.583, 9.274, 18.321], [3.677, 3.216, 14.422], [2.737, 5.956, 14.61], [5.267, 2.239, 19.803], [9.078, 4.904, 17.01], [9.965, -0.06, 14.619], [0.58, 5.796, 10.462], [6.17, 1.688, 14.888], [9.425, 8.925, 16.111], [6.469, 2.077, 18.329], [1.095, 3.852, 15.865], [9.038, 2.701, 14.959], [4.972, 2.786, 15.839], [2.394, 4.741, 12.343], [7.701, 7.698, 18.485], [7.79, 7.577, 16.524], [3.132, 9.256, 11.64]]}, "run_times": ["melt and quench of 2 cells with the learned potential PET-MAD, 64 runs (169 atoms): 2,224 to 4,476 s each on 4 vCPUs (AMD EPYC, Intel Xeon).", "r²SCAN relaxation, 128 runs (169 atoms): 119 to 1,225 s each on 16 vCPUs (AMD EPYC, Intel Xeon).", "HSE06 single point, 4 runs (169 atoms): 440 to 830 s each on 16 vCPUs (AMD EPYC, Intel Xeon)."]}